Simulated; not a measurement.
{"formula": "HgAl2Se3", "space_group": "C2/m", "property": "electric field gradients and quadrupole couplings", "method": {"name": "r²SCAN+rVV10", "program": "dft", "known_error": "These runs use's own PAW data, which differ from the ground state's."}, "notes": ["The gradients are for atoms at rest. Vzz is the tensor's principal value of largest size. A coupling is the size of eQVzz/h, for the isotope's tabulated quadrupole moment Q (Stone, IAEA, INDC(NDS)-0833, 2021). A site's number counts its element's sites in the structure's order.", "Spin–orbit coupling is left out, which can move the gradients at and beside Hg. In our tests it moved some heavy elements' by next to nothing, and Bi's in Bi₂Se₃ by over half.", "We haven't compared a gradient at Hg with measurement, so the known error doesn't cover it.", "The remaining notes are on the crystal's structure and ground state.", "The gap in r²SCAN+rVV10 is typically 20 to 30% too narrow, by our tests."], "caution": "Some of these results are doubtful; see the notes after them.", "values": {"sites": {"Hg": {"Vzz_1e21_V_per_m2": 7.37, "asymmetry": 0.85, "Vzz_axis": "along b", "isotope": "201Hg", "quadrupole_coupling_size_MHz": 68.9, "highest_NQR_line_MHz": 38.4}, "Al1": {"Vzz_1e21_V_per_m2": -0.81, "asymmetry": 0.5, "isotope": "27Al", "quadrupole_coupling_size_MHz": 2.87, "highest_NQR_line_MHz": 0.824}, "Al2": {"Vzz_1e21_V_per_m2": 1.3, "asymmetry": 0.98, "isotope": "27Al", "quadrupole_coupling_size_MHz": 4.6, "highest_NQR_line_MHz": 1.22}, "Se1": {"Vzz_1e21_V_per_m2": -13.1, "asymmetry": 0.01}, "Se2": {"Vzz_1e21_V_per_m2": -8.17, "asymmetry": 0.03}, "Se3": {"Vzz_1e21_V_per_m2": -19.5, "asymmetry": 0.38}}}, "structure": {"cell": {"a": 20.168, "b": 3.866, "c": 8.279, "beta": 97.46}, "sites": [["Hg", "4i", 0.1897, 0, 0.0103], ["Al", "4i", 0.205, 0, 0.3376], ["Al", "4i", 0.455, 0, 0.8453], ["Se", "4i", 0.083, 0, 0.3302], ["Se", "4i", 0.2216, 0, 0.6551], ["Se", "4i", 0.4269, 0, 0.1141]], "relaxed_in": "r²SCAN+rVV10", "starting_structure": "a calculated one from the Alexandria database"}, "ground_state": {"method": "r²SCAN+rVV10", "program": "dft", "energy_above_hull_meV_per_atom": 106, "magnetic_order": "none"}, "notes_on_the_results": {"notes": ["Where the asymmetry is near 1, Vzz's sign and axis say little.", "The remaining notes are on the crystal's structure and ground state.", "The crystal's relaxation moved far from the starting structure."]}, "run_times": {"this_property": ["r²SCAN+rVV10 single point with electric field gradients (12 atoms, 144 k-points): 36 s on 4 vCPUs (Intel Xeon)."]}}